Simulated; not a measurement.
{"formula": "ErSnGe", "space_group": "Cmcm", "property": "optical response and colour of a metal", "method": {"name": "r²SCAN", "program": "our DFT code", "known_error": "In our tests on 21 metals, its reflectance near 633 nm missed the measured one by 4 percentage points in the median, but by 19 to 28 in copper, TiN and AuAl₂, and in an earlier test by 38 in VN."}, "notes": ["The spectrum is that of independent particles, without local fields or spin–orbit coupling. The free electrons' damping isn't calculated, but taken as 0.1 eV. The transitions between bands are smeared by 0.1 eV, and their lifetimes, which would smooth peaks and dips, are left out.", "A reflectance is a flat surface's at normal incidence, and the colour is that of its mirror reflection in daylight. They and ε are means over polarisations. The film is free-standing and has that mean ε, and the sunlight is AM1.5G. The sphere is far smaller than the wavelength, and a value for a range is a mean over photon energy. The dip is the lowest clear local minimum from 390 to 750 nm, and its place is only rough.", "The 4f electrons of Er are held in the core, so every transition from or to them is missing.", "The lowest plasmon is taken as the first energy at which ε₁ rises through zero with an ε₂ under 2, or under 5 if that zero is sharp. The strongest peak of energy loss can lie far higher. Over 8 eV ε₁ often grazes zero, so the plasmon can be many eV wide, and another zero could have counted. Its energy hasn't been tested against measurement.", "The remaining notes are on the crystal's structure and ground state.", "Er is calculated as trivalent, with its 4f electrons held in the core, so their moment and levels are left out. Its PAW file is pslibrary's, regenerated with an added f projector that was set by agreement with VASP.", "The ground state's values with spin–orbit coupling are our DFT code's without it, plus the changes that VASP finds in r²SCAN, since our DFT code can't add it with our PAW files that hold 4f electrons in the core."], "structure": {"cell": {"a": 4.226, "b": 16.315, "c": 4.017}, "sites": [["Er", "4c", 0, 0.095, 0.25], ["Sn", "4c", 0, 0.7443, 0.25], ["Ge", "4c", 0, 0.4481, 0.25]], "relaxed_in": "r²SCAN", "starting_structure": "a calculated one from the Materials Project"}, "values": {"unscreened_plasma_energy_of_free_electrons_eV": 5.46, "least_unscreened_plasma_energy_over_polarisations_eV": 3.7, "polarisation_of_plasmon_and_onset": "along c", "lowest_plasmon_eV": 15.06, "interband_onset_eV": null, "reflectance_percent": {"450 nm": 49, "550 nm": 50, "633 nm": 56, "650 nm": 56}, "permittivity_at_633_nm": {"ε1": -2.2, "ε2": 18}, "dip_in_reflectance": {"wavelength_nm": 470, "reflectance_percent": 49}, "interband_ε2": {"0.5 eV": 56, "0.75 eV": 42, "1 eV": 26, "1.25 eV": 22, "1.5 eV": 21, "2 eV": 17, "3 eV": 17, "5 eV": 9.3}, "plasmonic_quality_−ε1/ε2_at_633_nm": 0.12, "colour_CIELAB": {"L*": 77, "a*": 4, "b*": 2, "C*": 4}, "sunlight_absorbed_by_an_opaque_piece_percent": 39, "daylight_through_a_10_nm_film_percent": 28, "width_of_hyperbolic_range_eV": 0.0, "absorption_of_a_small_sphere_in_water_um2_per_um3": {"400 to 700 nm": 15, "700 to 1350 nm": 5.4}, "mean_interband_ε2_from_800_to_2500_nm": 32}, "ground_state": {"method": "r²SCAN", "program": "our DFT code", "energy_above_hull_meV_per_atom": 0, "magnetic_order_without_4f_moments": "none"}, "notes_on_the_results": {"notes": ["The free electrons' plasma energy is 5.46 eV (5.5 along a, 3.7 along b and 6.7 along c). The plasmon is given for light polarised along c, where the crystal conducts best. That polarisation's ε₁ first rises through zero at 2.21 eV, but with an ε₂ of 14 that is too damped to count as a plasmon. The lowest zero that is sharp, or has little loss, is the plasmon at 15.06 eV.", "For light polarised along c, the ε₂ of the transitions between bands is already over 1 at 0.3 eV, the lowest energy that is looked at, so no onset is given. A clear window, in which it stays under 1 just above the plasmon, is looked for only where the plasmon lies under 5 eV.", "At 633 nm, by axis, ε is −6.3 + 16i along a, 5.4 + 20i along b and −5.5 + 17i along c. Depending on the polarisation, it reflects 59% along a, 50% along b and 58% along c, a contrast of 9 points.", "The absorption of a small sphere of it in water has no strong, clear peak between 0.5 and 5 eV, but rises to 57 μm² per μm³ by 5 eV. The sphere's plasmon needs ε₁ near −3.5 and a small ε₂.", "From 0.99 eV to 2.81 eV, ε₁ is negative for one polarisation and positive for another, and that is the widest of several such stretches. But to count as hyperbolic it has to be larger in size than ε₂ in both, and no such range is 0.05 eV wide. Within that stretch it comes nearest at 1.88 eV, where ε is −6.2 + 17i along a, 5.5 + 19i along b and −5.2 + 18i along c."]}, "run_times": {"this_property": ["Our DFT code, r²SCAN single point with independent-particle optics (6 atoms, 448 k-points, 50 empty bands): 26 min on 4 vCPUs (AMD EPYC)."]}}